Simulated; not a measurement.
{"formula": "RaMn2O4", "space_group": "P2_1/m", "property": "relaxed structure and formation energy", "method": {"name": "r²SCAN+U (U = 1.7 eV on Mn)", "program": "dft", "known_error": "On oxides and halides with a U in our tests, it missed measured formation enthalpies by 0.03 eV per atom and volumes by 1% on average."}, "notes": ["DFT took every step of the relaxation. No distortion of lower symmetry was looked for, except any that an order of spins or orbitals brings, so the crystal may be unstable against one.", "The values with spin–orbit coupling rest on a further run, with no atom moved and the spins started along c. All the others leave it out.", "The hull is built from a list of measured and predicted phases of these elements, in the same method. Most of those were relaxed by a learned potential and then loosely by DFT, which in a few left the potential's cell as it was.", "The energies of the metals with a U, and of O₂, F₂ and Cl₂, each have a shift that is fitted to measured formation enthalpies.", "A label such as Mn1 counts that element's sites, in the structure's order.", "The formation energy is relative to bcc Ra, Mn's fitted energy and O₂'s fitted energy.", "Nearly all the compounds of Ra from which the hull is built are copies of like elements' compounds, so a missing competing phase is likelier than usual.", "Radium has no stable isotope, so this crystal is radioactive.", "Its gap is called direct or indirect in the zone of the magnetic cell, which is twice as large as the crystal's primitive cell and folds its bands.", "In our tests on oxides, the gap in r²SCAN with a U missed measured ones by 0.5 eV on average, and was about as often too wide as too narrow.", "r²SCAN+U can choose the wrong magnetic order, or give one to a crystal that really has none."], "caution": "Some of these results are doubtful; see the notes after them.", "structure": {"cell": {"a": 5.701, "b": 4.722, "c": 7.693, "beta": 100.63}, "sites": [["Ra", "2e", 0.2257, 0.25, 0.4058], ["Mn", "2e", 0.3492, 0.25, 0.8874], ["Mn", "2e", 0.8463, 0.25, 0.8985], ["O", "2e", 0.0462, 0.25, 0.7175], ["O", "2e", 0.1429, 0.25, 0.0605], ["O", "2e", 0.5617, 0.25, 0.7165], ["O", "2e", 0.6375, 0.25, 0.0642]], "relaxed_in": "r²SCAN+U (U = 1.7 eV on Mn)", "before_relaxation": {"source": "a guess, made by putting other elements into another crystal's structure, with its cell estimated from like compounds, by learned potentials and a fit to DFT's volumes", "space_group": "P2_1/m", "cell": {"a": 5.603, "b": 4.277, "c": 8.276, "beta": 101.41}, "sites": [["Ra", "2e", 0.2263, 0.25, 0.4079], ["Mn", "2e", 0.3479, 0.25, 0.883], ["Mn", "2e", 0.8456, 0.25, 0.8946], ["O", "2e", 0.0442, 0.25, 0.7091], ["O", "2e", 0.1432, 0.25, 0.0608], ["O", "2e", 0.5601, 0.25, 0.7077], ["O", "2e", 0.6366, 0.25, 0.063]]}}, "values": {"formation_energy_eV_per_atom": -2.317, "energy_above_hull_meV_per_atom": 22, "band_gap_eV": 1.79, "gap_is_direct": true, "least_direct_gap_eV": 1.79, "density_g_per_cm3": 6.53, "volume_Å3_per_atom": 14.54, "magnetic_order": "antiferromagnetic", "kind_of_order_is_decided_in_this_method": true, "net_moment_μB_per_formula_unit": 0.0, "formation_energy_with_spin_orbit_eV_per_atom": -2.318, "band_gap_with_spin_orbit_eV": 1.79, "dimensions_of_bonding": 3, "is_polar": false, "nearest_neighbours_Å": {"Mn–O": 1.9, "Ra–O": 2.61}, "neighbours": {"Ra": "7 O at 2.61 to 2.89 Å", "Mn1 and Mn2": "6 O (4 at 1.90 to 1.96 and 2 at 2.38 to 2.39 Å) [MnO₆ octahedron, uneven bonds, angles 83 to 99°]", "O1 and O3": "2 Mn at 1.94 to 1.96 Å (93 to 95° apart) and 3 Ra at 2.77 to 2.89 Å", "O2": "4 Mn (1 at 1.91, 1 at 1.93 and 2 at 2.38 Å, the nearest two 97° apart) and 1 Ra at 2.61 Å", "O4": "4 Mn (1 at 1.90, 1 at 1.93 and 2 at 2.39 Å, the nearest two 95° apart)"}, "shortest_distances_of_other_pairs_Å": {"Mn–Mn": 2.82, "Ra–Mn": 3.3, "Ra–Ra": 3.96}, "lowest_mixture_of_other_formulas": [{"formula": "RaMnO3", "space_group": "P6_3/mmc", "share_of_atoms": 0.714, "formation_energy_eV_per_atom": -2.487, "structure_is_by_analogy": true}, {"formula": "MnO", "space_group": "Fm-3m", "share_of_atoms": 0.286, "formation_energy_eV_per_atom": -1.97, "structure_is_from": "the Materials Project"}], "energy_above_that_mixture_meV_per_atom": 22}, "notes_on_the_results": {"notes": ["Through its 7 O, Ra shares faces with 2 Mn, edges with 6 Ra and 1 Mn, and corners with 8 Mn. Through its 6 O, Mn1 shares edges with 1 Ra and 6 Mn, and corners with 5 Ra and 2 Mn (Mn–O–Mn 162°). Through its 6 O, Mn2 shares faces with 2 Ra, edges with 6 Mn, and corners with 3 Ra and 2 Mn (Mn–O–Mn 165°).", "Another structure of this formula, one built by analogy in space group Pbcm, lies 66 meV per atom above the crystal.", "Occupations of the d shells' natural orbitals, out of 1 for each spin, with U = 1.7 eV on Mn: Mn1, majority 1.00 × 2, 0.99, 0.98, 0.47 and minority 0.26, 0.13, 0.09, 0.07 × 2; Mn2, majority 1.00, 0.99 × 2, 0.98, 0.47 and minority 0.27, 0.14, 0.10, 0.08 × 2.", "The electrons with a U may settle in several states, and this is the lowest that a search found in this cell."]}, "run_times": {"relaxation_and_ground_state": ["r²SCAN+U single point, 12 runs (spin-polarised): from 27 s (14 atoms, 48 k-points, light settings) to 59 s (14 atoms, 48 k-points) on 4 vCPUs (Intel Xeon), summing to 8.5 min.", "r²SCAN+U single point, 26 runs (spin-polarised): from 10 s (28 atoms, 24 k-points, light settings) to 78 s (28 atoms, 96 k-points) on 16 vCPUs, summing to 10 min.", "r²SCAN+U search for the lowest filling of the orbitals, 2 runs (spin-polarised, light settings): 30 s (28 atoms, 8 k-points) and 85 s (14 atoms, 18 k-points) on 4 vCPUs (Intel Xeon).", "r²SCAN+U relaxation, 5 runs (spin-polarised): from 38 s (14 atoms, 80 k-points, 2 steps) to 8.3 min (28 atoms, 48 k-points, 13 steps) on 16 vCPUs (Intel Xeon), summing to 15 min.", "r²SCAN+U single point with band energies, 3 runs (28 atoms, spin-polarised): from 28 s (18 k-points, bands at 12 k-points) to 2.2 min (96 k-points, bands at 106 k-points) on 16 vCPUs (Intel Xeon), summing to 4.9 min.", "r²SCAN+U+SOC single point with band energies (28 atoms, 18 k-points, bands at 12 k-points): 5.0 min on 16 vCPUs (Intel Xeon).", "Together these used 10 vCPU-hours."]}}